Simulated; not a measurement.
{"formula": "Y2AgAuS4", "space_group": "P-6m2", "property": "refractive index and optical absorption", "method": {"name": "r²SCAN+rVV10 by independent particles, moved to HSE06's gap, without excitons, local fields, phonons or spin–orbit coupling", "program": "dft", "known_error": "In our tests on 54 crystals with direct gaps over 1.2 eV, it missed the refractive index measured below the gap by 3% on average, while Abbe numbers were about a quarter too high, and absorption near the edge was often only half the measured."}, "notes": ["If p, d or f levels of Au form a band edge, spin–orbit coupling mixes them, which can brighten a weak or forbidden transition, though not one that parity forbids.", "The onsets share the error of HSE06's gap. In our tests on 80 compounds of Cu or Ag, HSE06 missed the measured gap by 0.35 eV on average, and was usually too narrow.", "The remaining notes are on the crystal's structure and ground state.", "r²SCAN+rVV10 puts Cu's and Ag's filled d levels too high, so such a compound's gap is typically 0.6 to 1.1 eV too narrow, and can close.", "With spin–orbit coupling a gap in r²SCAN+rVV10 is usually too narrow, so it needn't be nearer the real one than the gap without."], "caution": "Some of these results are doubtful; see the notes after them.", "values": {"refractive_index_at_long_wavelengths": 2.3, "electronic_permittivity": 5.3, "refractive_index_at_589_nm": 2.43, "refractive_index_at_589_nm_by_polarisation": {"across c": 2.33, "along c": 2.6}, "birefringence_at_long_wavelengths": 0.237, "birefringence_at_589_nm": 0.27, "abbe_number": 14, "onset_of_direct_absorption_at_1_per_μm_eV": 3.65, "onset_above_band_gap_eV": 0.84, "onset_of_direct_absorption_at_10_per_μm_eV": 3.73, "direct_absorption_at_589_nm_per_μm": 0, "efficiency_of_an_ideal_solar_cell_0.5_μm_thick_by_direct_absorption_percent": 0.7}, "structure": {"cell": {"a": 4.046, "c": 14.884}, "sites": [["Ag", "1a", 0, 0, 0], ["Y", "2h", "1/3", "2/3", 0.2523], ["Au", "1f", "2/3", "1/3", 0.5], ["S", "2g", 0, 0, 0.157], ["S", "2i", "2/3", "1/3", 0.3469]], "relaxed_in": "r²SCAN+rVV10", "starting_structure": "a calculated one from the Open Quantum Materials Database"}, "ground_state": {"method": "r²SCAN+rVV10", "program": "dft", "energy_above_hull_meV_per_atom": 85, "magnetic_order": "none"}, "notes_on_the_results": {"notes": ["Every transition is moved up by 0.78 eV, which makes the least direct gap 3.07 eV, as in HSE06. The band gap in HSE06 is 2.81 eV, and without phonons nothing is absorbed between the two.", "The transition across r²SCAN+rVV10's least direct gap, at Γ, is forbidden or nearly so: its Kane energy 2|p|²/m is under 0.01 eV. The first transition at that point whose mean Kane energy is 1 eV or more lies 1.13 eV higher.", "Direct absorption that is under 1 per μm, but can still matter in a thick piece, begins at the least direct gap of 3.07 eV.", "The polarisations' onsets lie close together: their spread, from where one reaches 1 per μm to where all do, is 0.06 eV.", "Up to 10 eV, the mean ε₂, smoothed, has peaks of 6.8 at 4.4 eV, 5.9 at 5.6 eV, 7.3 at 6.4 eV and 8.1 at 7.1 eV.", "Sunlight (AM1.5G) offers 3.0 mA/cm² above the band gap of 2.81 eV, of which a film 500 nm thick on a mirror, with no reflection at its front, absorbs 0.3 by direct transitions. With only the radiative loss of a perfect absorber with that gap, a film's efficiency would be 0.7%.", "Spin–orbit coupling, which is left out, narrows the least direct gap by 0.11 eV, and may move the onsets by as much."]}, "run_times": {"this_property": ["HSE06 single point with band energies (8 atoms, 72 k-points, bands at 1 k-point): 24 s on 16 vCPUs (AMD EPYC).", "r²SCAN+rVV10 single point with independent-particle optics, 2 runs (8 atoms, 98 k-points): 29 s (1 k-point for the optics, 25 empty bands) and 4.4 min (49 empty bands) on 4 vCPUs (AMD EPYC).", "Together these used 26 vCPU-minutes."]}}